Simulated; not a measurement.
{"formula": "FeOsO4", "space_group": "I4_1md", "property": "Bader charges", "method": {"name": "r²SCAN+U (U = 2.5 eV on Fe), with Bader's analysis of the density", "program": "our DFT code", "known_error": "In our tests on over 100 crystals, our DFT code's and VASP's mean charges of an element differed by 0.01 e in the median, and by about 0.3 e at most, in perchlorates, where our DFT code's match a calculation with all the electrons."}, "notes": ["A Bader charge is not an oxidation state: in a salt it's usually smaller, and in an alloy it also counts how the atoms share the space.", "Our own script averages the atoms' charges, and gives any maximum of the density on a bond between two like atoms of a non-metal or metalloid to those atoms.", "The values leave out spin–orbit coupling.", "The remaining notes are on the crystal's structure and ground state.", "The ground state's two gaps alone don't show whether spin–orbit coupling has inverted the bands.", "The magnetic orders were compared without spin–orbit coupling, which is strong on Os, and can change which is lowest.", "r²SCAN+U can choose the wrong magnetic order, or give one to a crystal that really has none."], "caution": "The crystal's structure or ground state is in some doubt; see the notes after the results.", "values": {"mean_charges_e": {"Fe": 1.95, "Os": 2.4, "O": -1.09}, "mean_basin_volumes_Å3": {"Fe": 7.6, "Os": 10.6, "O": 11.4}}, "structure": {"cell": {"a": 6.481, "c": 6.088}, "sites": [["Fe", "4a", 0, 0, 0], ["Os", "4a", 0, 0, 0.4872], ["O", "8b", 0, 0.198, 0.2507], ["O", "8b", 0, 0.1982, 0.7312]], "relaxed_in": "r²SCAN+U (U = 2.5 eV on Fe)", "starting_structure": "a calculated one from the Open Quantum Materials Database"}, "ground_state": {"method": "r²SCAN+U", "program": "our DFT code", "energy_above_hull_meV_per_atom": 6, "magnetic_order": "antiferromagnetic"}, "notes_on_the_results": {"notes": ["The remaining notes are on the crystal's structure and ground state.", "The crystal lies 6 meV per atom above another structure of this formula, one from our own calculations in space group P2_12_12.", "The crystal has moments on Os, which has no U, and in our tests on such compounds so narrow a gap in r²SCAN+U was typically a seventh of HSE06's."]}, "run_times": {"this_property": ["Our DFT code, r²SCAN+U single point with Bader charges (12 atoms, 7×7×7 k-mesh, spin-polarised): 49 s on 16 vCPUs (Intel Xeon)."]}}